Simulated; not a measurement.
{"formula": "Li4MoBr6F", "space_group": "F-43m", "property": "magnetic ordering temperature, exchange couplings and magnons", "method": {"name": "r²SCAN+U+rVV10 (U = 2.7 eV on Mo) fit to collinear orders' energies, with a classical Monte Carlo", "program": "The DFT code and UppASD 6.0.2", "known_error": "On oxides and fluorides with a U it was mostly too low, and came within a quarter of the measured ordering temperature for 7 of 9 in our first test but only 1 of 11 in a second, where it gave 0.1 to 2 times the measured one, and it was far too high for a ferromagnetic iodide."}, "notes": ["The couplings are from the energies of collinear orders, with the relaxed crystal held. 4 runs were made, in cells of up to 24 atoms. The k-meshes have 25 to 27 points.", "The Curie–Weiss temperature is much rougher than an ordering temperature, and can have the wrong sign where couplings compete.", "A coupling's neighbours are the number of such pairs that an atom of its first site has, on average.", "With the same couplings, quantum spins S would have mean-field and Curie–Weiss temperatures (S + 1)/S times as large as these classical ones.", "With a U the couplings and magnons may still be too strong. Classical spins order too low, which can hide that in the temperature.", "The remaining notes are on the crystal's structure and ground state.", "r²SCAN+U+rVV10 can choose the wrong magnetic order, or give one to a crystal that really has none."], "caution": "Some of these results are doubtful; see the notes after them.", "structure": {"cell": {"a": 10.737}, "sites": [["Li", "16e", 0.3516, 0.3516, 0.3516], ["Mo", "4a", 0, 0, 0], ["Br", "24f", 0.2436, 0, 0], ["F", "4c", 0.25, 0.25, 0.25]], "relaxed_in": "r²SCAN+U+rVV10 (U = 2.7 eV on Mo)", "starting_structure": "a calculated one, made by putting other elements into a structure from the Materials Project or the Crystallography Open Database and relaxing it with the learned potential PET-OMat"}, "values": {"neel_temperature_K": null, "mean_field_temperature_K": 6.0, "curie_weiss_temperature_K": -18, "model_keeps_the_order": true, "magnon_bandwidth_meV": 2.1, "fastest_magnon_speed_km_per_s": 1.7, "mean_spins_with_what_they_induce_μB": {"Mo": 3.0}, "chief_couplings": [{"pair": "Mo–Mo", "distance_Å": 7.59, "neighbours": 12, "spins": "67% opposed", "J_meV": -0.39}]}, "ground_state": {"method": "r²SCAN+U+rVV10", "program": "dft", "energy_above_hull_meV_per_atom": 73, "magnetic_order": "antiferromagnetic"}, "notes_on_the_results": {"notes": ["They are fitted to E = −Σ J e·e over pairs of unit vectors, so a positive J favours parallel spins. There is 1 coupling, out to 7.6 Å, which takes in those of longer bonds. The fit misses the energies by 0.02 meV per spin, where those energies span 3.1 meV per spin.", "All of one atom's couplings add up to: Mo +1.55 meV. In such a sum each counts as positive where it favours this order. In the model, parallel spins lie 3.1 meV per spin above this order, with the structure held.", "In the model this order is stable against every small turn, so no spiral, canting or other order lies lower.", "In a classical Monte Carlo (UppASD) it orders at 2.0 K, against 6.0 K in mean field. In two directions or three the order has next to no stiffness against a slow twist, since its couplings are weak there, or cancel. The Monte Carlo's figure then rests on what little holds the order together, and on the shape of the sample that was simulated, so it isn't given as a value. Whether and where the real crystal orders would also depend on quantum fluctuations and on the anisotropy, which is left out.", "The magnons are from linear spin-wave theory without anisotropy. The long waves' speed in the slowest direction couldn't be settled.", "The remaining notes are on the crystal's structure and ground state.", "The gap in r²SCAN+U+rVV10 may be too narrow, but a U on Mo or W can also open a gap in a crystal that is really a metal."]}, "run_times": {"this_property": ["r²SCAN+U+rVV10 single point, 4 runs (24 atoms, spin-polarised): from 5 s (3×3×3 k-mesh) to 11 s (25 k-points) on 16 vCPUs (AMD EPYC), summing to 30 s.", "UppASD, classical Heisenberg Monte Carlo temperature scan with the model's ground state and spin waves (2 spins and 12 couplings per cell, supercells of some thousands of spins): 21 s on 16 vCPUs (AMD EPYC).", "Together these used 14 vCPU-minutes."]}}